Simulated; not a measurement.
{"formula": "NaGaH3BP2O10", "space_group": "C2/c", "property": "band gap under pressure", "method": {"name": "r²SCAN, from cells of slightly less and more volume with the shape and atoms relaxed, at 0 K", "program": "dft", "known_error": "In our tests of r²SCAN on nine mostly stiff crystals without moments, the gap's dE/d ln V was on average 1.0 eV from the measured one and its dE/dP 7 meV per GPa, though a soft crystal's error per GPa can be many times that."}, "notes": ["The remaining notes are on the crystal's structure and ground state.", "The gap in r²SCAN is typically 20 to 30% too narrow, by our tests."], "caution": "The crystal's structure or ground state is in some doubt; see the notes after the results.", "structure": {"cell": {"a": 10.395, "b": 8.114, "c": 9.074, "beta": 116.5}, "sites": [["Na", "4e", 0, 0.1351, 0.25], ["Ga", "4c", 0.25, 0.25, 0], ["H", "4d", 0.25, 0.25, 0.5], ["H", "8f", -0.0099, 0.3181, 0.9272], ["B", "4e", 0, 0.5298, 0.25], ["P", "8f", 0.2224, 0.0666, 0.6778], ["O", "8f", 0.0621, 0.3703, 0.9013], ["O", "8f", 0.1108, 0.4205, 0.2484], ["O", "8f", 0.1619, 0.1995, 0.5413], ["O", "8f", 0.1719, 0.1064, 0.11], ["O", "8f", 0.1743, 0.0983, 0.8105]], "relaxed_in": "r²SCAN", "starting_structure": "a measured one from the Crystallography Open Database"}, "values": {"gap_slope_with_pressure_meV_per_GPa": 87.5, "gap_slope_with_log_volume_eV": -5.97, "least_direct_gap_slope_with_log_volume_eV": -6.16, "hydrostatic_bulk_modulus_GPa": 68.2}, "ground_state": {"method": "r²SCAN", "program": "dft", "energy_above_hull_meV_per_atom": 0, "band_gap_eV": 6.07, "magnetic_order": "none"}, "notes_on_the_results": {"notes": ["With 2% less and more volume (steps of 0.02 in ln V), and the shape and atoms relaxed, the pressure changes by +1.44 and −1.29 GPa, which is a bulk modulus of 68.2 GPa. Each 1% of volume changes a by 0.41%, b by 0.36% and c by 0.18%, and the angles too.", "The r²SCAN gap changes by +119 meV when squeezed and by −120 meV when stretched, so dE/d ln V is −5.97 eV and dE/dP is 87.5 meV per GPa.", "The least direct gap changes by +123 meV when squeezed and by −123 meV when stretched, so its dE/d ln V is −6.16 eV and its dE/dP is 90.3 meV per GPa.", "The remaining notes are on the crystal's structure and ground state.", "Learned potentials relaxed some other structures of this formula and put them higher, and DFT didn't calculate them, so one may still be lower."]}, "run_times": {"this_property": ["r²SCAN relaxation in a fixed cell, 7 runs (36 atoms, 128 k-points): from 21 s (3 steps) to 43 s (7 steps) on 16 vCPUs (AMD EPYC), summing to 3.8 min.", "r²SCAN single point with band energies, 3 runs (36 atoms, 32 k-points): from 6 s (bands at 39 k-points) to 11 s (bands at 38 k-points) on 16 vCPUs (AMD EPYC), summing to 27 s.", "Together these used 68 vCPU-minutes."]}}